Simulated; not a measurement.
{"formula": "NaTl3In2Cl6", "space_group": "C2/m", "property": "electric field gradients and quadrupole couplings", "method": {"name": "r²SCAN+rVV10", "program": "dft", "known_error": "In our tests on 74 crystals, 83 quadrupole couplings of various elements lay typically 10% from the measured ones, and within 25% four times in five, though small ones can be far off."}, "notes": ["The gradients are for atoms at rest. Vzz is the tensor's principal value of largest size. A coupling is the size of eQVzz/h, for the isotope's tabulated quadrupole moment Q (Stone, IAEA, INDC(NDS)-0833, 2021). A site's number counts its element's sites in the structure's order.", "Spin–orbit coupling is left out, which can move the gradients at and beside Tl and In. In our tests it moved some heavy elements' by next to nothing, and Bi's in Bi₂Se₃ by over half.", "We haven't compared a gradient at Tl1 and Tl2 with measurement, so the known error doesn't cover it.", "The remaining notes are on the crystal's structure and ground state.", "Without spin–orbit coupling, the gap in r²SCAN+rVV10 of a halide of Tl or Pb is typically about 10% too narrow.", "With spin–orbit coupling a gap in r²SCAN+rVV10 is usually too narrow, so it needn't be nearer the real one than the gap without."], "values": {"sites": {"Na": {"Vzz_1e21_V_per_m2": 0.78, "asymmetry": 0.18, "isotope": "23Na", "quadrupole_coupling_size_MHz": 1.97, "highest_NQR_line_MHz": 0.991}, "Tl1": {"Vzz_1e21_V_per_m2": -6.25, "asymmetry": 0.76}, "Tl2": {"Vzz_1e21_V_per_m2": 4.26, "asymmetry": 0.77}, "In": {"Vzz_1e21_V_per_m2": 2.73, "asymmetry": 0.45, "isotope": "115In", "quadrupole_coupling_size_MHz": 50.9, "highest_NQR_line_MHz": 8.35}, "Cl1": {"Vzz_1e21_V_per_m2": 0.9, "asymmetry": 0.56, "Vzz_axis": "along b", "isotope": "35Cl", "quadrupole_coupling_size_MHz": 1.78, "highest_NQR_line_MHz": 0.934}, "Cl2": {"Vzz_1e21_V_per_m2": -2.53, "asymmetry": 0.71, "Vzz_axis": "towards a neighbouring Na", "isotope": "35Cl", "quadrupole_coupling_size_MHz": 5.0, "highest_NQR_line_MHz": 2.71}}}, "structure": {"cell": {"a": 7.928, "b": 12, "c": 7.546, "beta": 105.09}, "sites": [["Na", "2a", 0, 0, 0], ["Tl", "2d", 0, 0.5, 0.5], ["Tl", "4h", 0, 0.1887, 0.5], ["In", "4g", 0, 0.3488, 0], ["Cl", "4i", 0.2001, 0, 0.7134], ["Cl", "8j", 0.2107, 0.1598, 0.2061]], "relaxed_in": "r²SCAN+rVV10", "starting_structure": "a calculated one from the Alexandria database"}, "ground_state": {"method": "r²SCAN+rVV10", "program": "dft", "energy_above_hull_meV_per_atom": 66, "magnetic_order": "none"}, "notes_on_the_results": {"notes": ["By Löwdin's projections, Cl1's p orbital along the axis of Vzz holds 1.80 electrons, and the two across it 1.83 each on average; Cl2's p orbital along the axis of Vzz holds 1.88 electrons, and the two across it 1.80 each on average. These counts move charge from anions to cations, so they compare only between sites with like neighbours, and to about 0.03 electron. In our tests an imbalance of under 0.2 electron followed the gradient poorly."]}, "run_times": {"this_property": ["r²SCAN+rVV10 single point with electric field gradients (12 atoms, 108 k-points): 10 s on 16 vCPUs (Intel Xeon).", "r²SCAN+rVV10 single point (12 atoms, 108 k-points): 9 s on 16 vCPUs (AMD EPYC).", "Together these used 5.1 vCPU-minutes."]}}